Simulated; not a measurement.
{"formula": "NaC2N3", "space_group": "P2_1/c", "property": "spin–orbit splittings at the band edges", "method": {"name": "r²SCAN with spin–orbit coupling", "program": "dft", "known_error": "In our tests on 11 semiconductors with no atom heavier than tellurium, r²SCAN's split-off energies were typically 5% under the measured ones (in Carrier and Wei, arXiv:cond-mat/0403409), while its gaps are usually too narrow, and its spin splittings have had only one test against measurement (Sakano et al., arXiv:1205.3005)."}, "notes": ["The bands, and so the gap, were made self-consistent with spin–orbit coupling, with no atom moved.", "The crystal has an inversion, which with time reversal keeps every level twofold, so no band's spins are split.", "Coordinates of k are in the reciprocal axes of the conventional cell.", "The remaining notes are on the crystal's structure and ground state.", "The gap in r²SCAN is typically 20 to 30% too narrow, by our tests."], "caution": "The crystal's structure or ground state is in some doubt; see the notes after the results.", "structure": {"cell": {"a": 3.532, "b": 23.23, "c": 11.024, "beta": 98.72}, "sites": [["Na", "4e", 0.117, 0.0106, 0.3535], ["Na", "4e", 0.2385, 0.6128, 0.5723], ["Na", "4e", 0.3382, 0.2439, 0.5094], ["C", "4e", 0.0761, 0.2077, 0.7682], ["C", "4e", 0.2088, 0.7053, 0.2729], ["C", "4e", 0.2989, 0.029, 0.1211], ["C", "4e", 0.3754, 0.6474, 0.1232], ["C", "4e", 0.4421, 0.0944, 0.5308], ["C", "4e", 0.47, 0.6176, 0.3225], ["N", "4e", 0.0585, 0.7454, 0.8133], ["N", "4e", 0.2005, 0.5171, 0.6459], ["N", "4e", 0.2135, 0.1725, 0.8378], ["N", "4e", 0.2279, 0.6983, 0.1526], ["N", "4e", 0.3238, 0.0519, 0.569], ["N", "4e", 0.3385, 0.6676, 0.3617], ["N", "4e", 0.4011, 0.0794, 0.0878], ["N", "4e", 0.4251, 0.6422, 0.0042], ["N", "4e", 0.4801, 0.6043, 0.2036]], "relaxed_in": "r²SCAN", "starting_structure": "a calculated one from the Materials Project"}, "values": {"r²SCAN_gap_without_the_coupling_eV": 3.93, "r²SCAN_gap_with_the_coupling_eV": 3.93, "valence_top_at": "zone-boundary point k = (0, 0, 0.5)", "conduction_bottom_at": "near k = (0, 0, 0.25)", "valence_spin_splitting_meV": 0, "valence_spin_splitting_coefficient_α_eV_Å": 0, "conduction_spin_splitting_meV": 0, "conduction_spin_splitting_coefficient_α_eV_Å": 0}, "ground_state": {"method": "r²SCAN", "program": "dft", "energy_above_hull_meV_per_atom": 37, "magnetic_order": "none"}, "notes_on_the_results": {"notes": ["Without the coupling, neither edge is a threefold level that lies clear of the other bands, so no split-off energy is given.", "The remaining notes are on the crystal's structure and ground state.", "Learned potentials relaxed some other structures of this formula and put them higher, and DFT didn't calculate them, so one may still be lower."]}, "run_times": {"this_property": ["r²SCAN+SOC single point with band energies (72 atoms, 12 k-points, with a search for the band edges over many further k-points): 61 s on 16 vCPUs (Intel Xeon)."]}}